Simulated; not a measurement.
{"formula": "La2O2S", "space_group": "P6_3/mmc", "property": "relaxed structure and formation energy", "method": {"name": "r²SCAN", "program": "dft", "known_error": "On oxides and halides in our tests, it missed measured formation enthalpies by 0.07 eV per atom and volumes by 1% on average. Its competing phases and elements may have used any of our builds. Put on one zero, their energies agreed within 0.13 meV per atom in nine of ten, but about one magnetic run in fifty ended in another state."}, "notes": ["A learned potential took the relaxation's first steps, and DFT finished it. No distortion of lower symmetry was looked for, except any that an order of spins or orbitals brings, so the crystal may be unstable against one.", "The hull is built from a list of measured and predicted phases of these elements, in the same method. Most of those were relaxed by a learned potential and then loosely by DFT, which in a few left the potential's cell as it was.", "The formation energy is relative to double hcp La, O₂ molecules and orthorhombic S₈.", "The gap in r²SCAN is typically 20 to 30% too narrow, by our tests."], "structure": {"cell": {"a": 4.04, "c": 14.154}, "sites": [["La", "4f", "1/3", "2/3", 0.1084], ["O", "4f", "1/3", "2/3", 0.5632], ["S", "2b", 0, 0, 0.25]], "relaxed_in": "r²SCAN", "before_relaxation": {"source": "a calculated one from the Alexandria database", "space_group": "P6_3/mmc", "cell": {"a": 4.044, "c": 14.159}, "sites": [["La", "4f", "1/3", "2/3", 0.1085], ["O", "4f", "1/3", "2/3", 0.5635], ["S", "2b", 0, 0, 0.25]]}}, "values": {"formation_energy_eV_per_atom": -3.431, "energy_above_hull_meV_per_atom": 29, "cohesive_energy_eV_per_atom": 6.73, "band_gap_eV": 3.18, "gap_is_direct": false, "least_direct_gap_eV": 3.21, "density_g_per_cm3": 5.68, "volume_Å3_per_atom": 20.0, "magnetic_order": "none", "dimensions_of_bonding": 3, "is_polar": false, "nearest_neighbours_Å": {"La–O": 2.42, "La–S": 3.08}, "neighbours": {"La": "4 O (3 at 2.42 and 1 at 2.43 Å) and 3 S at 3.08 Å", "O": "4 La (3 at 2.42 and 1 at 2.43 Å)", "S": "6 La at 3.08 Å"}, "shortest_distances_of_other_pairs_Å": {"La–La": 3.85}, "lowest_mixture_of_other_formulas": [{"formula": "La2O3", "space_group": "P-3m1", "share_of_atoms": 0.5, "formation_energy_eV_per_atom": -3.683, "structure_is_from": "the Materials Project"}, {"formula": "La2OS2", "space_group": "P2_1/c", "share_of_atoms": 0.5, "formation_energy_eV_per_atom": -2.997, "structure_is_from": "the Materials Project"}], "energy_above_that_mixture_meV_per_atom": -92}, "measured": ["Measured on La2O2S (P-3m1): density 5730 kg/m³.", "Measured on La2O2S (P-3m1): density 5.87 g/cm³ (293 K).", "Measured on La2O2S (P-3m1): density 5.77 g/cm³.", "Measured on La2SO2 (P-3m1): formation enthalpy -1724 kJ/mol (powder, average of compiled experimental values).", "Measured on La2SO2 (P-3m1): volume 19.70 Å³/atom (diffraction)."], "notes_on_the_results": {"notes": ["Through its 4 O and 3 S, La shares a face with 1 La, edges with 9 La, and corners with 6 La.", "The crystal lies 29 meV per atom above another structure of this formula, a measured one (COD 2106402) in space group P-3m1. That structure has a formation energy of −3.460 eV per atom and 19.9 Å³ per atom, and is listed with 5 atoms in its primitive cell. On its own mesh of k-points, that structure's gap is 3.4 eV in r²SCAN.", "No moments survive from a start with parallel spins.", "The band gap is indirect, from Γ to K. The least direct gap lies at Γ."]}, "run_times": {"relaxation_and_ground_state": ["The learned potential PET-MAD, first guess at the structure, which DFT may not use (10 atoms): 10 s on 4 vCPUs (AMD EPYC).", "r²SCAN single point, 2 runs (10 atoms): 9 s (243 k-points) and 11 s (72 k-points, spin-polarised) on 4 vCPUs (AMD EPYC).", "r²SCAN relaxation (10 atoms, 72 k-points, 6 steps): 12 s on 4 vCPUs (AMD EPYC).", "r²SCAN single point with band energies, 2 runs (10 atoms, 72 k-points): 8 s (bands at 6 k-points) and 16 s (bands at 47 k-points) on 4 vCPUs (AMD EPYC).", "Together these used 4.4 vCPU-minutes."]}}